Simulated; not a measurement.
{"formula": "BaWN3", "space_group": "P1", "property": "effective masses", "method": {"name": "r²SCAN without spin–orbit coupling or phonons, as the bare bands' conductivity masses, averaged over each edge's carriers at 300 K", "program": "The DFT code and BoltzTraP2 26.3.1", "known_error": "In our tests against HSE06 with spin–orbit coupling, r²SCAN's mean masses were 8% off for the electrons of 12 semiconductors and 13% off for the holes of nine, which were mostly too light."}, "notes": ["A carrier's mass is the harmonic mean over directions.", "The distance to the next band is the least at one k-point, among the states within 0.1 eV of the edge.", "Spin–orbit coupling on its heavy atoms can change the masses markedly.", "Coordinates of k are in the reciprocal axes of the conventional cell.", "The remaining notes are on the crystal's structure and ground state.", "The gap in r²SCAN is typically 20 to 30% too narrow, by our tests.", "With spin–orbit coupling a gap in r²SCAN is usually too narrow, so it needn't be nearer the real one than the gap without."], "caution": "The crystal's structure or ground state is in some doubt; see the notes after the results.", "structure": {"cell": {"a": 5.654, "b": 6.469, "c": 6.652, "alpha": 61.06, "beta": 67.77, "gamma": 68.44}, "sites": [["Ba", "1a", 0, 0, 0], ["Ba", "1a", 0.3891, 0.6183, 0.5588], ["W", "1a", 0.3105, 0.2619, 0.2344], ["W", "1a", 0.7438, 0.0398, 0.5669], ["N", "1a", 0.0732, 0.098, 0.5161], ["N", "1a", 0.1754, 0.5461, 0.0348], ["N", "1a", 0.4619, 0.0434, 0.0788], ["N", "1a", 0.5478, 0.0792, 0.8487], ["N", "1a", 0.5794, 0.2886, 0.3204], ["N", "1a", 0.8224, 0.7574, 0.5423]], "relaxed_in": "r²SCAN", "starting_structure": "a calculated one from the Alexandria database"}, "values": {"electron_mass_mₑ": 0.93, "electron_masses_by_direction_mₑ": {"at 22° from [10−1]": 0.46, "at 6° from a": 1.0, "at 3° from the normal to the ac plane": 17}, "electron_density_of_states_mass_mₑ": 2.8, "effective_density_of_conduction_states_at_300_K_per_cm3": 1.2e+20, "conduction_bottom_at": "near k = (0.14, 0.57, 0.43)", "distance_to_the_next_conduction_band_eV": 0.5, "hole_mass_mₑ": 1.3, "hole_masses_by_direction_mₑ": {"at 17° from [10−1]": 0.59, "at 10° from a": 1.9, "normal to the ac plane": 12}, "hole_density_of_states_mass_mₑ": 6.4, "effective_density_of_valence_states_at_300_K_per_cm3": 4.1e+20, "valence_top_at": "zone-boundary point k = (0.5, 0, 0)", "distance_to_the_next_valence_band_eV": 0.15}, "ground_state": {"method": "r²SCAN", "program": "dft", "energy_above_hull_meV_per_atom": 85, "magnetic_order": "none"}, "notes_on_the_results": {"notes": ["The remaining notes are on the crystal's structure and ground state.", "Another structure of this formula, one from the Materials Project in space group P2_1/c, lies 48 meV per atom below the crystal."]}, "run_times": {"this_property": ["r²SCAN single point with band energies, 5 runs (10 atoms, 48 k-points): from 14 s (bands at 148 k-points) to 48 s (bands at 320 k-points) on 16 vCPUs (Intel Xeon), summing to 1.9 min.", "r²SCAN single point with band energies (10 atoms, 48 k-points, bands at 1 k-point): 16 s on 4 vCPUs (Intel Xeon).", "BoltzTraP2, band interpolation and Boltzmann transport (10 atoms, 3 bands, 657 irreducible k-points): 14 s on 4 vCPUs (AMD EPYC).", "Together these used 32 vCPU-minutes."]}}